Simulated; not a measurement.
{"formula": "CaMn2C2", "space_group": "Fddd", "property": "altermagnetism and spin splitting", "method": {"name": "r²SCAN", "program": "dft", "known_error": "Its classing of a given order agreed with a second analysis for all 137 antiferromagnets in our tests, so it is as sure as the calculated order and structure."}, "notes": ["The remaining notes are on the crystal's structure and ground state.", "r²SCAN can give a metal moments that are too large, or that the real one lacks, and can choose the wrong order."], "structure": {"origin_choice": 2, "cell": {"a": 6.111, "b": 8.591, "c": 9.243}, "sites": [["Ca", "8a", 0.125, 0.125, 0.125], ["Mn", "16g", 0.125, 0.125, 0.4917], ["C", "16f", 0.125, 0.4376, 0.125]], "relaxed_in": "r²SCAN", "starting_structure": "a calculated one, made by putting other elements into a structure from the Materials Project or the Crystallography Open Database and relaxing it with the learned potential PET-OMat"}, "values": {"is_altermagnet": false, "largest_spin_moment_within_a_sphere_μB": 2.1, "best_other_order_less_best_altermagnet_meV_per_magnetic_atom": -188}, "ground_state": {"method": "r²SCAN", "program": "dft", "energy_above_hull_meV_per_atom": 71, "magnetic_order": "antiferromagnetic"}, "notes_on_the_results": {"notes": ["In the calculated order, spins are opposed in all of the Mn–Mn pairs at 2.46 Å and in all at 2.64 Å. The real crystal's pattern can be another.", "It isn't an altermagnet, since an inversion takes one spin's atoms to the other's, which makes the two spins' bands the same at every k-point. Of the orders that were searched, the best altermagnet lies 188 meV per Mn higher. That compares the best order of each sort on the structure and k-points of the search's rougher runs, and so leaves out what each gains by relaxing."]}}